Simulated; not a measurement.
{"formula": "Ca2Pd4GeSi3", "space_group": "P-4m2", "property": "optical response and colour of a metal", "method": {"name": "r²SCAN", "program": "dft", "known_error": "In our tests on 21 metals, its reflectance near 633 nm missed the measured one by 4 percentage points in the median, but by 19 to 28 in copper, TiN and AuAl₂, and in an earlier test by 38 in VN."}, "notes": ["The spectrum is that of independent particles, without local fields or spin–orbit coupling. The free electrons' damping isn't calculated, but taken as 0.1 eV. The transitions between bands are smeared by 0.1 eV, and their lifetimes, which would smooth peaks and dips, are left out.", "A reflectance is a flat surface's at normal incidence, and the colour is that of its mirror reflection in daylight. They and ε are means over polarisations. The film is free-standing and has that mean ε, and the sunlight is AM1.5G. The sphere is far smaller than the wavelength, and a value for a range is a mean over photon energy.", "The lowest plasmon is taken as the first energy at which ε₁ rises through zero with an ε₂ under 2, or under 5 if that zero is sharp. The strongest peak of energy loss can lie far higher. Over 8 eV ε₁ often grazes zero, so the plasmon can be many eV wide, and another zero could have counted. Its energy hasn't been tested against measurement."], "values": {"unscreened_plasma_energy_of_free_electrons_eV": 5.44, "least_unscreened_plasma_energy_over_polarisations_eV": 3.84, "polarisation_of_plasmon_and_onset": "across c", "lowest_plasmon_eV": 14.73, "interband_onset_eV": null, "reflectance_percent": {"450 nm": 54, "550 nm": 69, "633 nm": 73, "650 nm": 75}, "permittivity_at_633_nm": {"ε1": -12, "ε2": 10}, "interband_ε2": {"0.5 eV": 44, "0.75 eV": 61, "1 eV": 37, "1.25 eV": 32, "1.5 eV": 21, "2 eV": 9.5, "3 eV": 4.1, "5 eV": 6.4}, "plasmonic_quality_−ε1/ε2_at_633_nm": 1.2, "colour_CIELAB": {"L*": 86, "a*": -2, "b*": 13, "C*": 13}, "sunlight_absorbed_by_an_opaque_piece_percent": 30, "daylight_through_a_10_nm_film_percent": 41, "width_of_hyperbolic_range_eV": 0.0, "absorption_of_a_small_sphere_in_water_um2_per_um3": {"400 to 700 nm": 37, "700 to 1350 nm": 3.5}, "mean_interband_ε2_from_800_to_2500_nm": 40}, "structure": {"cell": {"a": 4.195, "c": 10.101}, "sites": [["Ca", "2g", 0, 0.5, 0.2519], ["Pd", "1a", 0, 0, 0], ["Pd", "1b", 0.5, 0.5, 0], ["Pd", "2g", 0, 0.5, 0.6355], ["Ge", "1c", 0.5, 0.5, 0.5], ["Si", "1d", 0, 0, 0.5], ["Si", "2g", 0, 0.5, 0.8748]], "relaxed_in": "r²SCAN", "starting_structure": "a calculated one from the Alexandria database"}, "ground_state": {"method": "r²SCAN", "program": "dft", "energy_above_hull_meV_per_atom": 51, "magnetic_order": "none"}, "notes_on_the_results": {"notes": ["The free electrons' plasma energy is 5.44 eV (6.1 across c and 3.8 along c). The plasmon is given for light polarised across c, where the crystal conducts best. That polarisation's ε₁ first rises through zero at 3.48 eV, but with an ε₂ of 4.8 that is too damped to count as a plasmon. With such a loss a zero counts only if its width is under a fifth of its energy, and this one's width is 2.34 eV. The lowest zero that is sharp, or has little loss, is the plasmon at 14.73 eV. By axis, the lowest plasmons are: none under 8 eV (a zero at 3.48 eV is too damped) across c and 3.31 eV (a zero at 0.49 eV is too damped) along c.", "Up to 8 eV, the mean ε₂ of the transitions between bands has local peaks of 62 at 0.7 eV and 6.9 at 5.7 eV. For light polarised across c, the ε₂ of the transitions between bands is already over 1 at 0.3 eV, the lowest energy that is looked at, so no onset is given. A clear window, in which it stays under 1 just above the plasmon, is looked for only where the plasmon lies under 5 eV.", "At 633 nm, depending on the polarisation, it reflects 75% across c and 70% along c, a contrast of 5 points.", "Between 0.5 and 5 eV, a small sphere of it in water absorbs with its most prominent peak at 2.96 eV, where its cross-section for each volume is 69 μm² per μm³ and ε is −3.0 + 3.9i for the polarisation that absorbs most. The sphere's plasmon needs ε₁ near −3.5 and a small ε₂.", "From 5.60 eV to 6.09 eV, ε₁ is negative for one polarisation and positive for another, and that is the widest of several such stretches. But to count as hyperbolic it has to be larger in size than ε₂ in both, and no such range is 0.05 eV wide. Within that stretch it comes nearest at 5.77 eV, where ε is 0.72 + 6.7i across c and −0.78 + 7.3i along c."]}, "run_times": {"this_property": ["r²SCAN single point with independent-particle optics (10 atoms, 384 k-points, 192-point k-mesh for the optics, 146 bands, k·p interpolation between the k-points): 1.8 min on 4 vCPUs (AMD EPYC)."]}}